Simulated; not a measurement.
{"formula": "Sr5Zn2Ga5", "space_group": "C2/m", "property": "plasma frequency and Fermi velocity", "method": {"name": "r²SCAN", "program": "The DFT code and BoltzTraP2 26.3.1", "known_error": "In our tests on 28 metals, its plasma frequencies missed the measured ones by 13% in the median and were mostly too high, most of all in the magnets Fe and FeSn, at 1.7 and 2.6 times the measured."}, "notes": ["BoltzTraP2 interpolated the bands from 1224 irreducible k-points. The sums over the Fermi surface are at 300 K, without spin–orbit coupling. The plasma frequency is Drude's, unscreened. All electrons are taken to have one mean free path λ, which isn't calculated. Correlations that make electrons heavier are left out.", "These are the figures of the magnetic order that is given, and can change much with that order."], "caution": "The crystal's structure or ground state is in some doubt; see the notes after the results.", "values": {"plasma_frequency_eV": 3.03, "rms_fermi_velocity_1e5_m_per_s": 4.03, "resistivity_times_mean_free_path_1e-16_ohm_m2": 23.6, "lowest_plasma_frequency_eV": 1.99, "highest_plasma_frequency_eV": 4.32, "resistivity_times_mean_free_path_along_best_axis_1e-16_ohm_m2": 12.8, "resistivity_times_mean_free_path_along_worst_axis_1e-16_ohm_m2": 45.9, "spin_polarisation_of_current_percent": -12}, "structure": {"cell": {"a": 16.18, "b": 4.338, "c": 12.065, "beta": 126.88}, "sites": [["Sr", "2a", 0, 0, 0], ["Sr", "4i", 0.3043, 0, 0.4129], ["Sr", "4i", 0.3701, 0, 0.1718], ["Zn", "4i", 0.395, 0, 0.7367], ["Ga", "2c", 0, 0, 0.5], ["Ga", "4i", 0.0626, 0, 0.3349], ["Ga", "4i", 0.3012, 0, 0.8486]], "relaxed_in": "r²SCAN", "starting_structure": "a calculated one from the Alexandria database"}, "ground_state": {"method": "r²SCAN", "program": "dft", "energy_above_hull_meV_per_atom": 112, "magnetic_order": "ferromagnetic"}, "notes_on_the_results": {"notes": ["The plasma frequency is 4.32 eV along b, 2.24 at 11° from c and 1.99 at 11° from the normal to the bc plane, with a root mean square of 3.03.", "The resistivity times λ is 12.8 × 10⁻¹⁶ Ω m² along b, 36.5 at 2° from c and 45.9 at 2° from the normal to the bc plane, with a harmonic mean of 23.6.", "The mean plasma frequency is 2.02 eV for the majority spin and 2.27 eV for the minority spin, which add in squares. In these sums the two spins have 0.28 and 0.33 states per eV and atom, with root-mean-square velocities of 3.94 and 4.10 × 10⁵ m/s. With one relaxation time, the current's spin polarisation is 12%, in favour of the minority spin.", "The remaining notes are on the crystal's structure and ground state.", "DFT often gives a metal weak moments that the real one lacks, so this one's may not be real."]}, "run_times": {"this_property": ["r²SCAN single point with band energies, 8 runs (12 atoms, 300 k-points, spin-polarised): from 55 s (bands at 69 k-points) to 2.0 min (bands at 612 k-points) on 16 vCPUs (Intel Xeon), summing to 11 min.", "BoltzTraP2, band interpolation and Boltzmann transport, 4 runs (12 atoms): from 4 s (18 bands, 69 irreducible k-points) to 10 s (19 bands, 1,224 irreducible k-points) on 4 vCPUs (AMD EPYC), summing to 25 s.", "Together these used 2.9 vCPU-hours."]}}